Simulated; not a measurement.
{"formula": "Co2TiO4", "space_group": "Imma", "property": "magnetic ground state among collinear orders", "method": {"name": "r²SCAN+U (U = 2.3 eV on Co and 1.4 eV on Ti)", "program": "dft", "known_error": "On oxides and halides with a U in our tests, it told rightly whether a magnet has a net moment or is an antiferromagnet in 158 of 184, missed measured ordered moments by 0.3 μB on average, and gave an order to 10 of 11 that really have none. Its competing phases and elements may have used one too. Put on one zero, their energies agreed within 0.13 meV per atom in nine of ten, but about one magnetic run in fifty ended in another state."}, "notes": ["The moments are spins alone, and a site's is that within a sphere whose radius is about 0.4 of its atom's shortest bond.", "A label such as Co1 counts that element's sites, in the structure's order.", "In our tests on oxides, the gap in r²SCAN with a U missed measured ones by 0.5 eV on average, and was about as often too wide as too narrow."], "caution": "Some of these results are doubtful; see the notes after them.", "structure": {"cell": {"a": 5.912, "b": 5.987, "c": 8.576}, "sites": [["Co", "4c", 0.25, 0.25, 0.25], ["Co", "4e", 0, 0.25, 0.6365], ["Ti", "4a", 0, 0, 0], ["O", "8h", 0, 0.012, 0.2269], ["O", "8i", 0.2228, 0.25, 0.9991]], "relaxed_in": "r²SCAN+U (U = 2.3 eV on Co and 1.4 eV on Ti)", "starting_structure": "a calculated one from the Materials Project"}, "values": {"magnetic_order": "ferrimagnetic", "kind_of_order_is_decided_in_this_method": true, "net_moment_μB_per_formula_unit": 0.0, "site_moments_μB": {"Co1": 2.57, "Co2": -2.49, "O1": 0.03}, "list_of_orders": [{"order": "the ground state's order (spins opposed in none of the Co1–Co1 pairs at 2.96 Å, all of the Co1–Co2 pairs at 3.48 Å and all at 3.63 Å)", "energy_meV_per_magnetic_atom": -17.7}, {"order": "spins opposed in half of the Co1–Co1 pairs at 2.96 Å, 3/4 of the Co1–Co2 pairs at 3.48 Å and 3/4 at 3.63 Å", "energy_meV_per_magnetic_atom": -17.0}, {"order": "spins opposed in none of the Co1–Co1 pairs at 2.96 Å, half of the Co1–Co2 pairs at 3.48 Å and all at 3.63 Å", "energy_meV_per_magnetic_atom": -14.7}, {"order": "spins opposed in all of the Co1–Co1 pairs at 2.96 Å, half of the Co1–Co2 pairs at 3.48 Å and half at 3.63 Å", "energy_meV_per_magnetic_atom": -14.3}, {"order": "parallel spins", "energy_meV_per_magnetic_atom": 0}]}, "ground_state": {"method": "r²SCAN+U", "program": "dft", "energy_above_hull_meV_per_atom": 15}, "notes_on_the_results": {"notes": ["By their coarse meshes of k-points, the list's energies can be several meV off.", "The crystal lies 15 meV per atom above another structure of this formula, one built by analogy with a form of Mn₂TiO₄, in space group P4_322.", "Spins are parallel out to 2.96 Å, and opposed in all of the Co1–Co2 pairs at 3.48 Å and in none of the Co2–Co2 pairs at 3.54 Å.", "This is the lowest state found from 15 collinear starts. The list's distances and energies, per Co, are from rougher runs with fewer k-points, on the structure relaxed from parallel spins. With the two compared states relaxed and with the full k-points, this state lies 18.2 meV per Co below parallel spins. In rougher runs, whose k-points may differ, another magnetic order has nearly the lowest one's energy, and a gap in r²SCAN+U that is about 0.4 eV wider. The list leaves out further states, from −14.2 up.", "The electrons with a U may settle in several states, and this is the lowest that a search found in this cell."]}}